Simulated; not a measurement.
{"formula": "Sr2Ni5Cu5", "space_group": "Pmmm", "property": "magnetic ground state among collinear orders", "method": {"name": "r²SCAN", "program": "dft", "known_error": "On metals of V to Ni other than oxides and halides in our tests, it told rightly whether a magnet has a net moment or is an antiferromagnet in 82 of 96, made strong magnets' net moments 14% too large on average, and gave moments to 13 of 22 that have no magnetic order. Its competing phases and elements may have used any of our builds. Put on one zero, their energies agreed within 0.13 meV per atom in nine of ten, but about one magnetic run in fifty ended in another state."}, "notes": ["The moments are spins alone, and a site's is that within a sphere whose radius is about 0.4 of its atom's shortest bond.", "A label such as Ni1 counts that element's sites, in the structure's order.", "Moments that are too large can reverse the polarisation's sign, as they do in iron.", "In our tests r²SCAN made most magnetic metals' net moments too large, a few by over half. A weak moment can be several times too large, and even a large one may not be real."], "caution": "Some of these results are doubtful; see the notes after them.", "values": {"magnetic_order": "ferromagnetic", "kind_of_order_is_decided_in_this_method": false, "net_moment_μB_per_formula_unit": 0.65, "magnetisation_T": 0.043, "site_moments_μB": {"Ni1": 0.26, "Ni2": 0.21, "Ni3": 0.06}, "spin_polarisation_at_fermi_level_percent": -32, "list_of_orders": [{"order": "spins opposed in none of the Ni1–Ni1 pairs at 5.15 Å and all of the Ni2–Ni2 pairs at 6.00 Å", "energy_meV_per_magnetic_atom": -0.7}, {"order": "parallel spins", "energy_meV_per_magnetic_atom": 0}, {"order": "spins opposed in all of the Ni1–Ni1 pairs at 5.15 Å and none of the Ni2–Ni2 pairs at 6.00 Å", "energy_meV_per_magnetic_atom": 1.2}]}, "structure": {"cell": {"a": 3.932, "b": 5.149, "c": 8.722}, "sites": [["Sr", "1a", 0, 0, 0], ["Sr", "1g", 0, 0.5, 0.5], ["Ni", "1d", 0.5, 0, 0.5], ["Ni", "2q", 0, 0, 0.3442], ["Ni", "2r", 0, 0.5, 0.1637], ["Cu", "1f", 0.5, 0.5, 0], ["Cu", "4v", 0.5, 0.2491, 0.2523]], "relaxed_in": "r²SCAN", "starting_structure": "a calculated one from the Alexandria database"}, "ground_state": {"method": "r²SCAN", "program": "dft", "energy_above_hull_meV_per_atom": 43}, "notes_on_the_results": {"notes": ["By their coarse meshes of k-points, the list's energies can be several meV off.", "The polarisation is averaged over about 0.1 eV, and is negative since it favours the minority spin.", "Another structure of this formula, one from Alexandria in space group Pmmm too but with its atoms arranged differently, lies 30 meV per atom below the crystal.", "The magnetic order is undecided, since the lowest states are too close to rank with confidence. One of them has opposed spins and no net moment, and the values are for another. DFT often gives a metal weak moments that the real one lacks, so this one's may not be real.", "No state is clearly lower than this one, of those found from 18 collinear starts. The list's distances and energies, per magnetic atom, are from rougher runs with fewer k-points, on the structure relaxed from parallel spins. With the full k-points, and relaxed only where that promised a gain, the best other state lies 0.1 meV per magnetic atom lower. That is so slight that parallel spins are shown by convention. The list leaves out further states, from +1.2 up. The atoms that count as magnetic here are 3/5 of the Ni."]}}